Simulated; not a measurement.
{"formula": "NbIrGe", "space_group": "Pnma", "property": "Seebeck coefficient against doping and temperature", "of": {"carriers": "electrons"}, "method": {"name": "Boltzmann equation at a constant relaxation time, on r²SCAN's bands with spin–orbit coupling", "program": "The DFT code and BoltzTraP2 26.3.1", "known_error": "In our tests on six undoped semimetals at 300 K, it had the wrong sign in four, and missed the measured coefficients by 9 to 177 μV/K. In later tests with the DFT code on ScAs and WSi₂, whose bands overlap by over 1 eV, it had the right signs, and missed their small coefficients by up to 7 μV/K. Our only test on a doped crystal whose bands overlap by over 0.1 eV in r²SCAN was Cu₃SbSe₄, which is really a semiconductor, and there it missed measured coefficients by up to 340 μV/K."}, "notes": ["BoltzTraP2 interpolated the bands from 776 k-points that symmetry leaves distinct, and misses further points near the edges by about 2 meV.", "Each mass is that of one parabolic band with as many electrons and the same conductivity or Seebeck coefficient. Those are of the electrons alone, and count the undoped crystal's own among them.", "The values without an axis are for grains of all orientations side by side.", "While one sign of carrier conducts, the coefficient depends on how the relaxation time changes with energy, and not on its length. The second set of values has scattering in proportion to the density of states, which in doped crystals missed measurements by more, nearly always falling short, and sometimes had the wrong sign. Among undoped semimetals it had the measured sign in CoSi, NbP, NbAs, TaAs and ScAs, but on r²SCAN's bands not in Fe₂VAl.", "Doping only moves the Fermi level in the static crystal's bands, which is crude at 10²¹ per cm³. Phonon drag and polarons are left out, and whether the crystal can be so doped or so heated isn't calculated.", "The remaining notes are on the crystal's structure and ground state.", "A real form can lie above another if it is made at high pressure or temperature. DFT can also misrank two forms, as r²SCAN puts rutile above anatase, and hcp Co above bcc."], "caution": "Some of these results are doubtful; see the notes after them.", "values": {"net_doping_per_cm3": [1e+18, 1e+19, 1e+20, 1e+21], "seebeck_coefficient_microvolt_per_K": {"300 K": [1, 1, 0, -3], "600 K": [-1, -1, -2, -9], "900 K": [-3, -3, -4, -12]}, "seebeck_coefficient_with_scattering_by_density_of_states_microvolt_per_K": {"300 K": [-9, -9, -8, 2], "600 K": [-12, -12, -10, 7], "900 K": [-9, -9, -7, 7]}, "seebeck_coefficient_by_axis_microvolt_per_K": {"a": {"300 K": [-6, -6, -6, -2], "600 K": [-6, -6, -6, -3], "900 K": [-2, -2, -2, -1]}, "b": {"300 K": [-4, -4, -4, -8], "600 K": [-9, -9, -10, -20], "900 K": [-12, -12, -13, -26]}, "c": {"300 K": [21, 21, 22, 9], "600 K": [21, 21, 20, 2], "900 K": [14, 14, 13, -3]}}, "conductivity_over_relaxation_time_1e18_per_ohm_m_s": {"300 K": [56, 56, 56, 56], "600 K": [57, 57, 57, 58], "900 K": [59, 59, 59, 60]}, "conductivity_over_relaxation_time_by_axis_1e18_per_ohm_m_s": {"a": {"300 K": [66, 66, 67, 70], "600 K": [66, 66, 66, 68], "900 K": [66, 66, 66, 67]}, "b": {"300 K": [66, 66, 66, 69], "600 K": [68, 68, 68, 72], "900 K": [72, 73, 73, 76]}, "c": {"300 K": [35, 35, 35, 28], "600 K": [36, 36, 35, 33], "900 K": [38, 38, 38, 37]}}, "undoped_seebeck_coefficient_microvolt_per_K": {"300 K": 1, "600 K": -1, "900 K": -3}, "undoped_seebeck_coefficient_with_scattering_by_density_of_states_microvolt_per_K": {"300 K": -9, "600 K": -12, "900 K": -9}, "undoped_seebeck_coefficient_by_axis_microvolt_per_K": {"a": {"300 K": -6, "600 K": -6, "900 K": -2}, "b": {"300 K": -4, "600 K": -9, "900 K": -12}, "c": {"300 K": 21, "600 K": 21, "900 K": 14}}, "undoped_conductivity_over_relaxation_time_1e18_per_ohm_m_s": {"300 K": 56, "600 K": 57, "900 K": 59}, "undoped_conductivity_over_relaxation_time_by_axis_1e18_per_ohm_m_s": {"a": {"300 K": 66, "600 K": 66, "900 K": 66}, "b": {"300 K": 66, "600 K": 68, "900 K": 72}, "c": {"300 K": 35, "600 K": 36, "900 K": 38}}, "undoped_carriers_of_each_sign_per_cm3": {"300 K": 6e+20, "600 K": 7.6e+20, "900 K": 1e+21}, "fermi_level_above_the_conduction_band_bottom_eV": {"300 K": [0.2, 0.2, 0.21, 0.28], "600 K": [0.21, 0.21, 0.21, 0.28], "900 K": [0.21, 0.21, 0.21, 0.27]}, "conductivity_mass_in_electron_masses": {"300 K": [0.51, 0.52, 0.53, 0.69], "600 K": [0.63, 0.63, 0.64, 0.82], "900 K": [0.85, 0.85, 0.87, 1.0]}, "seebeck_mass_in_electron_masses": {"300 K": [1.0, 1.0, 1.0, 0.94], "600 K": [1.0, 1.0, 1.0, 1.1], "900 K": [1.2, 1.2, 1.2, 1.2]}, "highest_power_factor_over_relaxation_time_1e10_W_per_m_K2_s": {"300 K": 0.038, "600 K": 0.48, "900 K": 0.85}, "doping_at_that_power_factor_per_cm3": {"300 K": 1e+21, "600 K": 1e+21, "900 K": 1e+21}, "seebeck_coefficient_at_that_power_factor_microvolt_per_K": {"300 K": -3, "600 K": -9, "900 K": -12}, "overlap_of_these_bands_eV": 0.33}, "structure": {"cell": {"a": 6.491, "b": 3.887, "c": 7.41}, "sites": [["Nb", "4c", 0.0255, 0.25, 0.1776], ["Ir", "4c", 0.1434, 0.25, 0.5623], ["Ge", "4c", 0.2608, 0.25, 0.8767]], "relaxed_in": "r²SCAN", "starting_structure": "a measured one from the Crystallography Open Database"}, "ground_state": {"method": "r²SCAN", "program": "dft", "energy_above_hull_meV_per_atom": 138, "magnetic_order": "none"}, "notes_on_the_results": {"notes": ["The undoped crystal's own electrons and holes change the coefficient by 10 μV/K or more up to 10²¹ per cm³ at 300 K, up to 10²¹ at 600 K and up to 10²¹ at 900 K, and the second set's often at heavier doping and lower temperature too. Those values, of which some even have their sign reversed, hang on the overlap, and on giving electrons and holes the same relaxation time.", "The bands have an overlap of 0.33 eV, against an overlap of 0.41 eV without spin–orbit coupling. A narrow gap or an overlap can change much with the method, and these results with it.", "Within 0.3 eV of their bottom, the conduction bands have minima at a point near k = (0.3, 0, 0.46) (4 valleys). Here k is in the reciprocal axes of the conventional cell. Valleys with a barrier of under 15 meV between them count as one.", "If the real crystal has a gap, even HSE06 may leave it too narrow or closed, since the structure was relaxed without one, which can move the bonds that set it.", "The undoped values hang on the overlap, and the coefficient above all on the assumption that electrons and holes have the same relaxation time. At 300 K the two sets disagree even in its sign, so the bands alone don't settle it.", "The highest power factor is sought among the dopings of 10¹⁷ to 10²¹ per cm³ that give the coefficient the carriers' own sign, and leave the Fermi level within 0.5 eV of the overlap. At 300, 600 and 900 K it is still rising at one of those limits. At 300, 600 and 900 K its coefficient is under 100 μV/K in size, so the carriers' own conduction of heat would leave a poor thermoelectric.", "The remaining notes are on the crystal's structure and ground state.", "The crystal lies 138 meV per atom above another structure of this formula, one from Alexandria in space group F-43m."]}, "run_times": {"this_property": ["r²SCAN+SOC single point with band energies, 7 runs (12 atoms, 280 k-points): from 34 s (bands at 52 k-points) to 64 s (bands at 132 k-points) on 16 vCPUs (AMD EPYC), summing to 6.0 min.", "BoltzTraP2, band interpolation and Boltzmann transport (12 atoms, 14 bands, 776 irreducible k-points): 24 s on 4 vCPUs (Intel Xeon).", "BoltzTraP2, band interpolation and search for valleys (12 atoms, 14 bands, 776 irreducible k-points): 18 s on 4 vCPUs (Intel Xeon).", "Together these used 99 vCPU-minutes."]}}